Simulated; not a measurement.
{"formula": "MnTiO3", "space_group": "R-3", "property": "relaxed structure and formation energy", "method": {"name": "r²SCAN+U (U = 1.7 eV on Mn and 1.4 eV on Ti)", "program": "dft", "known_error": "On oxides and halides with a U in our tests, it missed measured formation enthalpies by 0.03 eV per atom and volumes by 1% on average. Its competing phases and elements may have used any of our builds. Put on one zero, their energies agreed within 0.13 meV per atom in nine of ten, but about one magnetic run in fifty ended in another state."}, "notes": ["A learned potential took the relaxation's first steps, and DFT finished it. No distortion of lower symmetry was looked for, except any that an order of spins or orbitals brings, so the crystal may be unstable against one.", "The hull is built from a list of measured and predicted phases of these elements, in the same method. Most of those were relaxed by a learned potential and then loosely by DFT, which in a few left the potential's cell as it was.", "The energies of the metals with a U, and of O₂, F₂ and Cl₂, each have a shift that is fitted to measured formation enthalpies.", "The formation energy is relative to Mn's fitted energy, Ti's fitted energy and O₂'s fitted energy.", "In our tests on oxides of divalent Mn or Ni, the gap in r²SCAN with a U was mostly too narrow, by up to 1.8 eV.", "r²SCAN+U can choose the wrong magnetic order, or give one to a crystal that really has none."], "values": {"formation_energy_eV_per_atom": -2.84, "energy_above_hull_meV_per_atom": 0, "band_gap_eV": 2.64, "gap_is_direct": false, "least_direct_gap_eV": 2.7, "density_g_per_cm3": 4.59, "volume_Å3_per_atom": 10.91, "magnetic_order": "antiferromagnetic", "kind_of_order_is_decided_in_this_method": true, "net_moment_μB_per_formula_unit": 0.0, "dimensions_of_bonding": 3, "is_polar": false, "nearest_neighbours_Å": {"Ti–O": 1.88, "Mn–O": 2.11}, "neighbours": {"Mn": "6 O (3 at 2.11 and 3 at 2.27 Å) [MnO₆ octahedron, angles 73 to 103°]", "Ti": "6 O (3 at 1.88 and 3 at 2.09 Å) [TiO₆ octahedron, uneven bonds, angles 81 to 102°]", "O": "2 Ti at 1.88 and 2.09 Å and 2 Mn at 2.11 and 2.27 Å"}, "shortest_distances_of_other_pairs_Å": {"Ti–Ti": 3.02, "Mn–Ti": 3.02, "Mn–Mn": 3.06}, "lowest_mixture_of_other_formulas": [{"formula": "MnTi2O5", "space_group": "Cmcm", "share_of_atoms": 0.533, "formation_energy_eV_per_atom": -2.997, "structure_is_by_analogy": true}, {"formula": "Mn2TiO4", "space_group": "P4_322", "share_of_atoms": 0.467, "formation_energy_eV_per_atom": -2.591, "structure_is_from": "the Materials Project"}], "energy_above_that_mixture_meV_per_atom": -32}, "measured": ["Measured at an unlisted temperature: a = 5.139 Å and c = 14.286 Å (Liferovich and Mitchell, Physics and Chemistry of Minerals, 2005; COD 9007384). The relaxed volume is 0.2% larger. In the measured cell, the relaxed fractional coordinates put every atom within 0.03 Å of its measured place.", "The measured enthalpy of formation is −2.817 eV per atom, at room temperature, taken here to be of the form with space group R-3 (quoted by Friedrich et al., arXiv:1811.08952, 2018).", "The measured magnetic order is antiferromagnetic, with k = (0, 0, 0), at 10 K, by neutron diffraction, on a powder (Silverstein et al., arXiv:1602.02668, 2016).", "The measured ordered moment of its Mn atoms is 4.55 μB, at 4.2 K, by neutron diffraction (quoted by Ali et al., arXiv:2408.16301, 2024).", "The measured Néel temperature is 64 K, by magnetic susceptibility and heat capacity (Silverstein et al., arXiv:1602.02668, 2016).", "The measured direction of the moments is along c, at 10 K, by neutron diffraction, on a powder (Silverstein et al., arXiv:1602.02668, 2016).", "The measured top of the magnon band is 10.7 meV, at 2 K, by inelastic neutron scattering (Hwang et al., Journal of the Physical Society of Japan, 2021).", "The measured bulk modulus is 170 GPa (quoted by Deng et al., Journal of Materials Research, 2012).", "The measured heat capacity is 19.97 J/(K·mol of atoms), at 298 K (assessed by Robie and Hemingway, U.S. Geological Survey Bulletin 2131, 1995).", "The measured standard entropy is 20.98 J/(K·mol of atoms), at 298 K (assessed by Robie and Hemingway, U.S. Geological Survey Bulletin 2131, 1995).", "The measured highest Raman-active phonon that isn't an LO mode is 684 cm⁻¹, at room temperature, by Raman spectroscopy, on a polycrystal (Maurya and Singh, arXiv:1901.06843, 2019).", "The measured refractive index is 2.48, for light of 589 nm polarised in the basal plane (quoted by Fleischer et al., U.S. Geological Survey Bulletin 1627, 1984).", "A measured enthalpy of formation is usually for about 298 K, and from the elements in their standard states. It includes zero-point motion and the heat that the compound and its elements take up from 0 K, which a calculated formation energy leaves out.", "A real order can be non-collinear, or repeat over a longer distance than any of the few arrangements that are calculated.", "An ordered moment that is measured by neutrons includes the orbital part, and in an antiferromagnet is lowered by zero-point fluctuations of the spins, while a calculated one is the spin within a sphere.", "Measured: density 4.605 g/cm³ (pyrophanite, ilmenite type, 298 K, X-ray diffraction).", "Measured: density 4.54 g/cm³ (pyrophanite, specific gravity of mineral).", "Measured: density 4.55 g/cm³.", "Measured: formation enthalpy -1358.6 kJ/mol (pyrophanite, 298.15 K).", "Measured: formation enthalpy -1354 kJ/mol, or -2.8077 eV/atom (298 K).", "Measured: formation enthalpy -1355.6 kJ/mol (298 K).", "Measured: volume 10.89 Å³/atom (diffraction)."], "structure": {"cell": {"a": 5.143, "c": 14.29}, "sites": [["Mn", "6c", 0, 0, 0.1408], ["Ti", "6c", 0, 0, 0.3525], ["O", "18f", 0.015, 0.3775, 0.9227]], "relaxed_in": "r²SCAN+U (U = 1.7 eV on Mn and 1.4 eV on Ti)", "before_relaxation": {"source": "a measured one from the Crystallography Open Database", "space_group": "R-3", "cell": {"a": 5.139, "c": 14.286}, "sites": [["Mn", "6c", 0, 0, 0.1398], ["Ti", "6c", 0, 0, 0.3522], ["O", "18f", 0.0133, 0.3759, 0.9241]]}}, "notes_on_the_results": {"notes": ["Through its 6 O, Mn shares a face with 1 Ti, edges with 3 Mn, and corners with 9 Ti. Through its 6 O, Ti shares a face with 1 Mn, edges with 3 Ti, and corners with 9 Mn.", "Another structure of this formula, a measured one (COD 9005866) in space group R3c, lies 37 meV per atom above the crystal.", "The relaxed crystal is itself among the listed phases, one from the Materials Project, and the Materials Project or the COD lists a sample in its space group.", "Occupations of the d shells' natural orbitals, out of 1 for each spin, with U = 1.7 eV on Mn and 1.4 eV on Ti: Mn, majority 0.99 × 3, 0.98 × 2 and minority 0.09 × 2, 0.04, 0.03 × 2; Ti, majority 0.29 × 2, 0.18, 0.17 × 2 and minority 0.29 × 2, 0.18 × 2, 0.16.", "The band gap is indirect, from a point near k = (0.43, −0.03, 0.73) to a point near k = (0.09, 0.39, 0.53). The least direct gap lies at a point near k = (0.08, 0.4, 0.08). Here k is in the reciprocal axes of the conventional cell."]}, "run_times": {"relaxation_and_ground_state": ["r²SCAN+U single point, 9 runs (spin-polarised): from 4 s (10 atoms, 98 k-points) to 24 s (10 atoms, 7×7×7 k-mesh) on 4 vCPUs, summing to 80 s.", "r²SCAN+U single point, 4 runs (20 atoms, spin-polarised, light settings): from 6 s (64 k-points) to 8 s (54 k-points) on 16 vCPUs (AMD EPYC), summing to 28 s.", "r²SCAN+U relaxation, 2 runs (10 atoms, 98 k-points, spin-polarised): 36 s (6 steps) and 36 s (5 steps) on 4 vCPUs.", "r²SCAN+U single point with band energies, 3 runs (10 atoms, 7×7×7 k-mesh, spin-polarised): from 20 s (bands at 60 k-points) to 50 s (bands at 45 k-points) on 4 vCPUs, summing to 95 s.", "Together these used 24 vCPU-minutes."]}}